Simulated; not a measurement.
{"formula": "RbPbCrCl6", "space_group": "P312", "property": "band gap", "method": {"name": "HSE06, without phonons or spin–orbit coupling, but for the values that name the coupling", "program": "dft", "known_error": "In our tests on 44 magnetic insulators of 3d metals, HSE06 missed the measured gap, mostly an edge of absorption, by 0.7 eV on average, and was usually too wide."}, "notes": ["Whether the gap is direct is judged in the zone of the magnetic cell, which is twice as large as the crystal's primitive cell and folds its bands.", "Excitations within a partly filled d shell can absorb light far below this gap.", "That is with the moments along c, and is only an estimate, since a magnet's band edges may be other states in the two methods.", "The remaining notes are on the crystal's structure and ground state.", "r²SCAN+U+rVV10 can choose the wrong magnetic order, or give one to a crystal that really has none."], "structure": {"cell": {"a": 6.954, "c": 6.675}, "sites": [["Rb", "1a", 0, 0, 0], ["Pb", "1d", "1/3", "2/3", 0.5], ["Cr", "1f", "2/3", "1/3", 0.5], ["Cl", "6l", 0.3952, 0.0551, 0.7093]], "relaxed_in": "r²SCAN+U+rVV10 (U = 1 eV on Cr)", "starting_structure": "a calculated one from the Alexandria database"}, "values": {"band_gap_eV": 3.44, "gap_type": "indirect, but nearly direct", "least_direct_gap_eV": 3.47, "band_gap_with_spin_orbit_eV": 3.4, "sizes_of_the_largest_moments_within_atomic_spheres_μB": {"Cr": 2.77}}, "ground_state": {"method": "r²SCAN+U+rVV10", "program": "dft", "energy_above_hull_meV_per_atom": 75, "band_gap_eV": 2.5, "band_gap_with_spin_orbit_eV": 2.46, "magnetic_order": "antiferromagnetic"}, "notes_on_the_results": {"notes": ["The gap with spin–orbit coupling is HSE06's, less the 0.04 eV that the coupling takes from the gap in r²SCAN+U+rVV10 on this structure."]}, "run_times": {"this_property": ["HSE06 single point with band energies (18 atoms, 18 k-points, bands at 4 k-points, spin-polarised): 90 s on 32 vCPUs (Intel Xeon)."]}}